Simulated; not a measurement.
{"formula": "Cs3TiF7", "space_group": "P4/mbm", "property": "large polarons", "method": {"name": "r²SCAN, by Fröhlich's model and Feynman's solution of it, from the band masses, the Born charges and the vibrations at Γ", "program": "dft", "known_error": "In our tests on six simple semiconductors and halides, the electrons' coupling lay within 20% of the value that follows from measurements in five (listed by Devreese, arXiv:cond-mat/0004497) and was half of it in CuCl (whose measured phonon we took from memory), and holes, edges of d or f bands and compounds of Pb, Bi or Po weren't tested."}, "notes": ["Masses are in electron masses, at the polar phonons' energy from each band edge, and α is the Fröhlich coupling. The model leaves out short-range forces, which can trap a carrier whatever its α.", "The remaining notes are on the crystal's structure and ground state.", "The gap of a halide in r²SCAN is typically 25 to 35% too narrow, by our tests."], "values": {"electron_frohlich_coupling": null, "electron_polaron_binding_meV": null, "electron_polaron_mass_m_e": null, "hole_frohlich_coupling": 21.4, "hole_polaron_binding_meV": null, "hole_polaron_mass_m_e": null, "mean_longitudinal_polar_phonon_meV": 27}, "structure": {"cell": {"a": 8.41, "c": 6.311}, "sites": [["Cs", "2a", 0, 0, 0], ["Cs", "4h", 0.191, 0.691, 0.5], ["Ti", "2d", 0, 0.5, 0], ["F", "2b", 0, 0, 0.5], ["F", "4g", 0.1573, 0.6573, 0], ["F", "8k", 0.3898, 0.8898, 0.2123]], "relaxed_in": "r²SCAN", "starting_structure": "a measured one from the Crystallography Open Database"}, "ground_state": {"method": "r²SCAN", "program": "dft", "energy_above_hull_meV_per_atom": 0, "magnetic_order": "none"}, "notes_on_the_results": {"notes": ["ε∞ is 2.33 and ε₀ is 10.2, and 1/ε∞ − 1/ε₀, as a mean over directions, is 0.330. The longitudinal polar modes that screen most lie between 10 and 78 meV. One mean stands for them only roughly.", "Electrons, at Γ: the conductivity mass is 28, and α uses ⟨√m⟩² = 31, over 4 bands. Summed over the polar modes, α is 44.22, and with a mean phonon of 27 meV the length √(ħ/2mω) is 2.1 Å. The polaron is bound by 5700 meV, and its mass is 2200000. The bands' mixing, which is left out, would make the polaron heavier. By direction and band, the masses run from about 8.3 to 160 or more, so one mass stands for them only roughly. The polaron's binding and mass are unsure, since so strongly coupled a carrier may well trap itself and hop, which a large polaron's model doesn't describe. Many carriers would lie further from the edge than the band was followed, so the conductivity mass and the polaron's mass are rough. None of these numbers for the electrons counts as a value, since in some directions their band turns back short of the energy at which its mass is fitted, so that the fitted masses jump from one direction to the next, and since in r²SCAN another valley at Z, or a flat stretch of the band, lies within 0.05 eV of their edge, and the model leaves that out.", "Holes, at Γ: the conductivity mass is 3.3, and α uses ⟨√m⟩² = 7.1, over 2 bands. Summed over the polar modes, α is 21.44, and with a mean phonon of 27 meV the length √(ħ/2mω) is 4.4 Å. The polaron is bound by 1400 meV, and its mass is 14000. The bands' mixing, which is left out, would make the polaron heavier. By direction and band, the masses run from about 1.1 to 74 or more, so one mass stands for them only roughly. The polaron's binding and mass count as no value, since so strongly coupled a carrier may well trap itself and hop, which a large polaron's model doesn't describe. The conductivity mass and the polaron's mass are unsure, since they depend on how the band is interpolated and averaged between the calculated directions.", "Each band within 0.12 eV of an edge is calculated out to 0.4 Å⁻¹ from it, and interpolated smoothly between the calculated directions. The conductivity mass is from the carriers' mean squared speed in those bands, by Boltzmann's weights. Their kT is set to two fifths of the phonons' energy, so that a parabolic band's current would be carried at that energy.", "For the coupling and the range of masses, a band is taken as a parabola in each direction, which understates α and the polaron's mass where it flattens further out. Where it doesn't reach the phonons' energy, the parabola is fitted where it comes nearest to that, and is rough. In the coupling, a split-off band counts by its Boltzmann factor at 300 K, or is left out if it's over 0.04 eV away and flat in some direction. A polaron's mass is the conductivity mass times the factor that Feynman's whole solution gives for the ellipsoid that best fits its band."]}, "run_times": {"this_property": ["r²SCAN DFPT Γ-point phonons, permittivity and Born charges with their ground state (22 atoms, 24 k-points, further k-points of its own for the field's response): 47 s on 16 vCPUs (AMD EPYC).", "r²SCAN single point with band energies (22 atoms, 24 k-points, bands at 49 k-points): 13 s on 16 vCPUs (AMD EPYC).", "r²SCAN single point with band energies, 3 runs (22 atoms, 24 k-points): from 11 s (bands at 1 k-point) to 20 s (bands at 14 k-points) on 4 vCPUs (AMD EPYC), summing to 47 s.", "r²SCAN single point with band energies (22 atoms, 24 k-points, bands at 169 k-points): 2.0 min on 4 vCPUs (Intel Xeon).", "Together these used 27 vCPU-minutes."]}}